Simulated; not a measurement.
{"formula": "NdAuSb2", "space_group": "P4/nmm", "property": "orbital make-up of the electronic states", "method": {"name": "r²SCAN+rVV10, with Löwdin's projections of the states", "program": "our DFT code", "known_error": "In our tests on 61 crystals, our DFT code and VASP agreed within 0.05 eV on a centre and 1 point on a share nine times in ten, but another choice of orbitals often changes a share by 10 to 60% of itself, and typically moves a centre by 0.1 eV, or by 0.3 for an early metal's d and 0.7 for a metal's p."}, "notes": ["Our DFT code projects the states on free atoms' orbitals, made orthogonal by Löwdin's method, and our own script averages over energy, so counts and shares are approximate.", "A shell's centre is the mean energy of the middle 80% of its filled states, over all its element's atoms, and its marks are the means around their 10% and 90% points. Its count includes its share of the bonds, so a formally empty shell has one too.", "Energies are from the Fermi level, and states are counted down to −12 eV, or −17 for Nd 5d, Sb 5s and Sb 5p. A shell may have gaps between its marks, so its centre is a mean and needn't be a level. Weight in a distant band can pull a mark far out, and the centre too.", "Densities of states are of both spins, and are converged to about 5%, except beside narrow peaks and in dips. Those at the Fermi level are averaged over about 0.1 eV, so beside a steep edge they take in its tail.", "The rest of the states lies in shells that aren't named, such as most elements' outer s, or in no orbital, as between the atoms. Most metals' empty p shells aren't projected on, so their neighbours' counts and shares take in part of that weight.", "The d shell of Nd is wide enough to take in part of the neighbours' states, so its weight in the filled states and at the Fermi level can be too high.", "These states are calculated without spin–orbit coupling, which would split Au 5d and Sb 5p.", "The remaining notes are on the crystal's structure and ground state.", "Nd is calculated as trivalent, with its 4f electrons held in the core, so their moment and levels are left out. Its PAW file is pslibrary's, regenerated with an added f projector that was set by agreement with VASP.", "The ground state's values with spin–orbit coupling are our DFT code's without it, plus the changes that VASP finds in r²SCAN, since our DFT code can't add it with our PAW files that hold 4f electrons in the core."], "structure": {"origin_choice": 2, "cell": {"a": 4.388, "c": 10.415}, "sites": [["Nd", "2c", 0.25, 0.25, 0.2566], ["Au", "2a", 0.75, 0.25, 0], ["Sb", "2b", 0.75, 0.25, 0.5], ["Sb", "2c", 0.25, 0.25, 0.8262]], "relaxed_in": "r²SCAN+rVV10", "starting_structure": "a calculated one from the Materials Project"}, "values": {"filled_shells": {"Nd 5d": {"electrons_per_atom": 2.4, "centre_eV": -2.7, "lower_mark_eV": null, "upper_mark_eV": -0.6}, "Au 5d": {"electrons_per_atom": 9.7, "centre_eV": -4.8, "lower_mark_eV": -6.0, "upper_mark_eV": -2.9}, "Sb 5s": {"electrons_per_atom": 1.6, "centre_eV": -9.47, "lower_mark_eV": -11.0, "upper_mark_eV": -4.5}, "Sb 5p": {"electrons_per_atom": 3.5, "centre_eV": -2.98, "lower_mark_eV": -6.3, "upper_mark_eV": -0.7}}, "states_at_the_fermi_level_per_eV_per_atom": 0.29, "mean_states_per_eV_per_atom_in_ranges_from_the_fermi_level": {"−1.5 to 0 eV": 0.48, "−0.3 to 0 eV": 0.33, "0 to 0.3 eV": 0.2, "0 to 1.5 eV": 0.26}, "shares_at_the_fermi_level_percent": {"Sb 5p": 61, "Nd 5d": 21, "Au 5d": 6, "Sb 5s": 5, "the rest": 6}, "states_at_the_fermi_level_per_eV_per_atom_of_its_element": {"Nd 5d": 0.25, "Au 5d": 0.072, "Sb 5s": 0.029, "Sb 5p": 0.35}}, "ground_state": {"method": "r²SCAN+rVV10", "program": "our DFT code", "energy_above_hull_meV_per_atom": 34, "magnetic_order_without_4f_moments": "none"}, "notes_on_the_results": {"notes": ["Part of Nd 5d lies far down, among the s bands, which pull its lower mark down to −8.1 eV, so that isn't given as a value.", "Within 1.5 eV of the Fermi level the density of states, per eV and atom and averaged over about 0.1 eV, is highest (0.72) at the upper end of that range. Within 1.5 eV of the Fermi level it is lowest (0.14) at +0.45 eV."]}, "run_times": {"this_property": ["Our DFT code, r²SCAN+rVV10 single point with density of states (8 atoms, 256 k-points, 1,575-point k-mesh for the density of states): 16 s on 16 vCPUs (AMD EPYC)."]}}